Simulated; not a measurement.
{"formula": "CsHg2Np3Cl12", "space_group": "C2/m", "property": "Mössbauer parameters", "of": {"nucleus": "237Np"}, "method": {"name": "r²SCAN", "program": "dft", "known_error": "In our tests its isomer shifts missed 6 measured ones by 6 mm/s on average, of a range of 92."}, "notes": ["The parameters are for atoms at rest. They are calculated with harder PAW data than usual. Velocities are for the γ ray of 59.54 keV. They are calculated without the U, on the structure and in the magnetic order that r²SCAN+U gave. The coupling is eQVzz, for the ground level's tabulated quadrupole moment Q of +3886 mb (Stone, IAEA, INDC(NDS)-0833, 2021). A site's number counts its element's sites in the structure's order.", "The isomer shift is against NpAl₂, from the density at the nucleus by a straight line that is fitted to the measured shifts of 6 sites. So few sites, of which only one is in a metal, make the known error itself unsure. The one of Np(VI) was missed by 16 mm/s when it was left out of the fit. We haven't compared this nucleus's calculated couplings with measured ones.", "Spin–orbit coupling is left out, which can move the gradients at and beside Hg and Np. In our tests it moved some heavy elements' by next to nothing, and Bi's in Bi₂Se₃ by over half.", "The gradients are those of the magnetic state, whose order, uneven filling of the orbitals or slight distortion can give a site a gradient or an asymmetry that the structure's symmetry forbids.", "The remaining notes are on the crystal's structure and ground state.", "The ground state's moments on neptunium are the spins alone, without the orbital moments that spin–orbit coupling brings. The real moments on neptunium, and their order, may be quite different, or they may vanish.", "r²SCAN+U can choose the wrong magnetic order, or give one to a crystal that really has none.", "With a U, an order of the f orbitals can distort a crystal far more than it really does."], "caution": "The crystal's structure or ground state is in some doubt; see the notes after the results.", "structure": {"cell": {"a": 14.719, "b": 10.392, "c": 8.803, "beta": 113.06}, "sites": [["Cs", "2a", 0, 0, 0], ["Hg", "4i", 0.4422, 0, 0.6063], ["Np", "2c", 0, 0, 0.5], ["Np", "4e", 0.25, 0.25, 0], ["Cl", "4i", 0.1528, 0, 0.4378], ["Cl", "4i", 0.2627, 0, 0.1134], ["Cl", "8j", 0.0766, 0.1843, 0.7284], ["Cl", "8j", 0.1396, 0.3049, 0.1636]], "relaxed_in": "r²SCAN+U (U = 1 eV on Np)", "starting_structure": "a calculated one from the Alexandria database"}, "values": {"sites": {"Np1": {"isomer_shift_mm_per_s": 0, "quadrupole_coupling_mm_per_s": null}, "Np2": {"isomer_shift_mm_per_s": 21, "quadrupole_coupling_mm_per_s": null}}, "mean_isomer_shift_mm_per_s": 14}, "ground_state": {"method": "r²SCAN+U", "program": "dft", "energy_above_hull_meV_per_atom": 190, "magnetic_order": "ferromagnetic", "kind_of_order_is_decided_in_this_method": false}, "notes_on_the_results": {"notes": ["At Np1 the calculation gives a quadrupole coupling eQVzz of −49.20 mm/s, from Vzz = −25.1 towards a neighbouring Cl and η = 0.07, with Vzz in 10²¹ V/m².", "At Np2 the calculation gives a quadrupole coupling eQVzz of −68.06 mm/s, from Vzz = −34.8 towards a neighbouring Cl and η = 0.43, with Vzz in 10²¹ V/m².", "No quadrupole coupling is given as a value, since the f shell may be partly filled, and this calculation can't be relied on for which of its orbitals are filled.", "No hyperfine field is given, since at Np it usually comes mostly from the 5f electrons' orbital moment, which needs spin–orbit coupling.", "The remaining notes are on the crystal's structure and ground state.", "The crystal's relaxation began in space group R-3m with 18 atoms in the primitive cell, and didn't keep that symmetry.", "The magnetic order is undecided, since the lowest states are too close to rank with confidence.", "The electrons with a U may settle in several states, and this is the lowest that a search found in this cell.", "The crystal comes out as a metal with its U, which suits insulators: a U favours moments, and an order of charges or orbitals that would open a gap can be missed.", "Spin–orbit coupling takes the ground state's density of states at the Fermi level from 0.11 to 0.17 per eV per atom."]}, "run_times": {"this_property": ["r²SCAN single point (18 atoms, 18 k-points, spin-polarised): 1.9 min on 4 vCPUs (Intel Xeon).", "r²SCAN single point (18 atoms, 150 k-points, spin-polarised): 1.8 min on 16 vCPUs (AMD EPYC).", "r²SCAN single point with electric field gradients, 2 runs (18 atoms, spin-polarised, 800 eV cutoff): 5.4 min (150 k-points) and 31 min (288 k-points) on 16 vCPUs.", "Together these used 10 vCPU-hours."]}}